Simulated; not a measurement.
{"material": "amorphous SiO₂/largely crystalline HfO₂ with an oxide layer of 50% Mg and 50% Rb", "family": "dipole layers between amorphous silica and largely crystalline hafnia", "design": {"dopant": "Rb", "codopant": "Mg", "share": 50}, "added_cations_1e14_per_cm2": {"Mg": 3.63, "Rb": 3.63}, "method": "Learned potentials made this structure. NEP89 quenched the two films, and PET-MAD relaxed them, and then, with every mass set to 25 u, melted the middle of the stack at 5000 K, held it at 3200 K for 4.5 ps, cooled it to 1400 K in 9 ps and then to 100 K, and relaxed it. r²SCAN at 500 eV (PAW, Γ point, dipole correction) then relaxed it for up to 12 steps, towards 0.12 eV/Å. Atoms tagged 0 stayed where the potentials put them, and those tagged 2 moved as one body. The undoped stacks' and crystalline oxides' values were calculated beforehand in the DFT code, with the same PAW files. A threshold shift is the vacuum step of a blank, which is the same stack with a layer of HfO₂, less this stack's.", "check_against_measurements": "This method missed its check: for six elements, differences between mean shifts were 0.32 V off, where 0.25 was allowed and predicting no change gives 0.44. That supports a large change's direction, and not its size. The other quantities are unchecked. No measured shift was compared for Rb.", "limits": "There is no silicon channel, gate metal or fixed charge, and the layer was put at the interface by hand. The potentials have no explicit long-range electrostatics. PET-MAD's energies favour large dipoles more than r²SCAN's do, so it probably exaggerates differences between layers. The slab's free faces can set its gap. The melt's height is fixed by an assumed volume for each oxide, which the added thickness mostly repeats.", "note": "This is one small glass. Its step scatters from glass to glass by 0.6 to 1.2 V, depending on the layer, so only the mean of many is a prediction. A state's shares are as the DFT code divides it among the atoms, and another division would give other shares.", "zero_of_the_shifts": "The blank only adds HfO₂ to HfO₂, which should shift nothing, yet its vacuum step lies 0.26 ± 0.05 V from that of the stack with no layer, for an unknown cause. So the zero of these shifts is unsure by about that much, and those from the blank were mostly more negative than the measured ones.", "threshold_shift_of_all_cells_V": {"mean": -1.329, "standard_error": 0.092, "cells": 126, "mean_from_the_stack_with_no_layer": -1.071}, "r2SCAN": {"vacuum_step_hafnia_less_silica_eV": -0.47, "slab_gap_eV": 4.305, "highest_filled_state_shares": {"Si": 0.0, "O": 0.95, "Hf": 0.04, "Mg": 0.01, "Rb": 0.0}, "lowest_empty_state_shares": {"Si": 0.0, "O": 0.39, "Hf": 0.6, "Mg": 0.0, "Rb": 0.0}, "threshold_shift_V": -1.612, "largest_force_left_eV_per_angstrom": 0.097, "dopants": {"Mg": {"effective_coordination_number": 3.87, "oxygen_bond_angstrom": 1.993, "share_of_its_oxygens_on_Si": 0.47, "share_of_its_oxygens_on_Hf": 0.53}, "Rb": {"effective_coordination_number": 6.59, "oxygen_bond_angstrom": 3.004, "share_of_its_oxygens_on_Si": 0.72, "share_of_its_oxygens_on_Hf": 0.34}}, "Si_O_Si_bridges": 43, "oxygens_on_one_Si": 10, "O_O_bonds": 0}, "structure_from_the_learned_potentials": {"cell_angstrom": [10.5, 10.5, 29.0], "elements": "Si Si Si O O Si O Si O O O O O Si O Si O Si O O O Si O O Si O O O O O Si Si Si O Si Si O Si O O O O Si O Si O O O O O Si Si O O O Si Si O O O Si O O Si O O O O O O O O Hf O O O Hf O O O O O O O O O O O Hf Hf O O O O Hf O Hf Hf Hf Hf Hf O O O O Hf O Hf O Hf Hf O O O O Hf O O Hf O Hf Hf Hf O O Hf Hf O Hf Hf O O O O Hf O O O O O O O O O Mg Rb Rb O O Mg Mg O O Rb Mg O O Rb", "tags": "10000010011110101010001000001111110011000001101000111111111011110110100012221221221222211111122111212121121212221121112221122111221221211122122111111111111111", "positions_angstrom": [[4.754, 6.397, 11.893], [4.351, 6.326, 8.962], [2.448, 8.462, 8.113], [2.838, 4.144, 6.273], [7.627, 9.33, 5.415], [5.653, 1.527, 7.862], [5.245, 0.608, 9.117], [7.677, 0.293, 6.11], [6.146, 0.677, 6.543], [9.166, 2.015, 12.51], [7.973, 6.259, 12.773], [3.885, 6.496, 10.496], [5.48, 7.767, 12.299], [7.079, 5.138, 6.215], [9.219, 10.042, 11.826], [1.261, 4.443, 6.523], [2.37, 3.922, 10.559], [0.442, 7.311, 6.464], [3.669, 10.092, 11.057], [1.574, 8.473, 6.73], [0.241, 3.421, 5.722], [9.214, 2.897, 6.038], [8.169, 4.009, 11.189], [8.537, 1.519, 5.379], [8.112, 7.9, 6.045], [5.745, 7.101, 8.804], [7.882, 7.853, 7.666], [10.353, 6.924, 7.915], [10.486, 3.299, 10.424], [0.05, 9.82, 17.843], [0.29, 7.234, 9.498], [8.54, 0.537, 12.934], [7.576, 5.516, 11.427], [0.665, 5.846, 10.205], [7.291, 6.694, 8.655], [4.309, 4.074, 6.952], [3.392, 10.321, 13.632], [10.319, 8.875, 11.958], [3.362, 9.729, 8.461], [4.557, 2.524, 7.264], [8.149, 4.062, 5.654], [8.451, 0.153, 7.528], [8.473, 1.536, 8.396], [9.934, 7.972, 10.672], [3.739, 0.27, 9.605], [7.405, 5.312, 7.807], [1.463, 8.331, 9.369], [3.285, 7.091, 8.027], [7.002, 2.208, 8.466], [9.685, 7.836, 5.611], [2.588, 10.438, 12.273], [9.127, 2.709, 11.029], [7.948, 6.446, 10.091], [4.106, 5.587, 13.097], [6.972, 0.423, 12.844], [9.898, 9.054, 14.78], [1.062, 10.4, 16.608], [8.812, 1.481, 9.976], [1.994, 1.471, 12.005], [4.376, 4.826, 8.386], [2.946, 2.49, 11.079], [5.958, 5.274, 11.383], [10.028, 8.158, 13.42], [1.026, 4.337, 9.771], [0.984, 4.418, 8.143], [2.96, 1.667, 9.636], [4.284, 2.633, 11.903], [9.368, 2.627, 7.636], [0.361, 1.297, 16.372], [7.318, 6.586, 5.481], [1.026, 5.926, 5.885], [5.529, 4.662, 6.026], [1.344, 9.84, 19.564], [3.766, 6.387, 21.799], [6.254, 1.14, 23.558], [3.766, 9.886, 21.8], [6.253, 3.028, 15.908], [6.296, 6.387, 21.601], [1.049, 6.383, 21.622], [4.994, 4.546, 19.904], [6.253, 4.638, 23.555], [3.454, 1.133, 23.618], [7.825, 1.414, 16.498], [8.693, 8.134, 23.621], [1.008, 4.633, 23.578], [6.254, 8.143, 23.551], [9.023, 2.88, 21.806], [9.165, 10.462, 14.35], [6.618, 10.256, 16.416], [6.071, 6.366, 19.409], [5.432, 1.141, 15.492], [10.104, 3.109, 18.07], [4.851, 6.185, 17.871], [6.295, 9.894, 21.597], [2.305, 6.384, 23.201], [6.255, 9.0, 14.918], [1.159, 6.459, 19.511], [4.012, 4.391, 17.95], [10.141, 1.131, 22.101], [9.253, 1.216, 17.917], [7.546, 9.885, 23.186], [10.196, 8.207, 19.9], [1.05, 9.885, 21.62], [2.259, 8.103, 19.334], [10.411, 4.667, 20.007], [2.305, 2.882, 23.201], [5.234, 10.128, 17.81], [10.138, 4.631, 22.104], [10.359, 6.377, 17.905], [7.546, 6.384, 23.188], [2.305, 9.884, 23.202], [9.023, 9.882, 21.804], [9.064, 8.318, 15.946], [5.184, 1.154, 19.994], [6.298, 2.883, 21.598], [1.166, 2.926, 19.404], [2.278, 4.907, 18.992], [10.498, 1.144, 19.79], [7.546, 2.881, 23.187], [3.453, 8.134, 23.618], [4.884, 4.636, 22.082], [6.486, 2.87, 19.606], [8.935, 4.84, 18.322], [1.05, 2.878, 21.619], [3.769, 2.885, 21.802], [9.167, 8.146, 18.014], [3.904, 1.081, 18.354], [7.554, 4.603, 19.702], [4.884, 8.138, 22.08], [4.886, 1.136, 22.081], [5.293, 2.684, 17.979], [1.009, 8.135, 23.578], [8.692, 4.631, 23.619], [2.646, 2.692, 17.954], [10.139, 8.134, 22.103], [4.489, 4.069, 16.043], [7.898, 1.618, 19.301], [7.789, 6.784, 18.391], [1.01, 1.136, 23.578], [8.696, 1.13, 23.62], [7.725, 4.145, 16.92], [9.023, 6.383, 21.809], [3.452, 4.635, 23.616], [7.864, 9.7, 18.144], [5.252, 3.966, 12.845], [6.875, 9.389, 10.458], [3.661, 7.699, 15.466], [6.609, 3.54, 14.119], [0.909, 9.358, 15.364], [5.32, 0.048, 13.787], [6.88, 7.672, 13.614], [2.473, 10.325, 17.376], [1.329, 9.417, 12.073], [9.221, 4.299, 14.411], [6.277, 9.883, 19.566], [5.408, 8.121, 19.99], [2.524, 0.951, 19.805], [2.576, 2.477, 14.749]]}, "structure_after_r2SCAN": {"cell_angstrom": [10.5, 10.5, 29.0], "elements": "Si Si Si O O Si O Si O O O O O Si O Si O Si O O O Si O O Si O O O O O Si Si Si O Si Si O Si O O O O Si O Si O O O O O Si Si O O O Si Si O O O Si O O Si O O O O O O O O Hf O O O Hf O O O O O O O O O O O Hf Hf O O O O Hf O Hf Hf Hf Hf Hf O O O O Hf O Hf O Hf Hf O O O O Hf O O Hf O Hf Hf Hf O O Hf Hf O Hf Hf O O O O Hf O O O O O O O O O Mg Rb Rb O O Mg Mg O O Rb Mg O O Rb", "tags": "10000010011110101010001000001111110011000001101000111111111011110110100012221221221222211111122111212121121212221121112221122111221221211122122111111111111111", "positions_angstrom": [[4.75, 6.429, 11.862], [4.351, 6.326, 8.962], [2.448, 8.462, 8.113], [2.838, 4.144, 6.273], [7.627, 9.33, 5.415], [5.653, 1.527, 7.862], [5.235, 0.621, 9.12], [7.677, 0.293, 6.11], [6.146, 0.677, 6.543], [9.146, 2.02, 12.503], [7.935, 6.23, 12.76], [3.861, 6.51, 10.481], [5.508, 7.793, 12.22], [7.079, 5.138, 6.215], [9.213, 10.07, 11.783], [1.261, 4.443, 6.523], [2.345, 3.925, 10.554], [0.442, 7.311, 6.464], [3.649, 10.106, 11.042], [1.574, 8.473, 6.73], [0.241, 3.421, 5.722], [9.214, 2.897, 6.038], [8.125, 3.993, 11.159], [8.537, 1.519, 5.379], [8.112, 7.9, 6.045], [5.745, 7.101, 8.804], [7.882, 7.853, 7.666], [10.353, 6.924, 7.915], [10.455, 3.32, 10.416], [0.016, 9.745, 17.763], [0.282, 7.241, 9.491], [8.505, 0.539, 12.894], [7.541, 5.5, 11.408], [0.648, 5.856, 10.208], [7.291, 6.694, 8.655], [4.309, 4.074, 6.952], [3.346, 10.308, 13.604], [10.29, 8.888, 11.915], [3.362, 9.729, 8.461], [4.557, 2.524, 7.264], [8.149, 4.062, 5.654], [8.451, 0.153, 7.528], [8.473, 1.536, 8.396], [9.899, 8.0, 10.62], [3.728, 0.282, 9.594], [7.405, 5.312, 7.807], [1.465, 8.326, 9.366], [3.285, 7.091, 8.027], [7.002, 2.208, 8.466], [9.685, 7.836, 5.611], [2.55, 10.432, 12.245], [9.106, 2.712, 11.023], [7.943, 6.433, 10.086], [4.099, 5.646, 13.079], [6.94, 0.425, 12.757], [9.836, 9.022, 14.719], [1.005, 10.354, 16.536], [8.813, 1.48, 9.97], [1.955, 1.464, 11.968], [4.376, 4.826, 8.386], [2.912, 2.485, 11.057], [5.923, 5.28, 11.34], [9.972, 8.147, 13.348], [1.004, 4.348, 9.769], [0.984, 4.418, 8.143], [2.932, 1.669, 9.609], [4.255, 2.628, 11.868], [9.368, 2.627, 7.636], [0.282, 1.244, 16.315], [7.318, 6.586, 5.481], [1.026, 5.926, 5.885], [5.529, 4.662, 6.026], [1.259, 9.791, 19.51], [3.655, 6.331, 21.725], [6.142, 1.085, 23.484], [3.655, 9.831, 21.726], [6.201, 3.031, 15.824], [6.184, 6.332, 21.527], [0.937, 6.327, 21.548], [4.878, 4.495, 19.824], [6.141, 4.583, 23.481], [3.343, 1.078, 23.545], [7.754, 1.42, 16.433], [8.582, 8.079, 23.547], [0.897, 4.578, 23.504], [6.142, 8.088, 23.477], [8.912, 2.824, 21.732], [9.094, 10.43, 14.308], [6.544, 10.265, 16.34], [5.975, 6.319, 19.335], [5.376, 1.137, 15.401], [10.008, 3.07, 18.0], [4.779, 6.137, 17.788], [6.184, 9.838, 21.523], [2.194, 6.329, 23.128], [6.212, 8.997, 14.848], [1.047, 6.416, 19.437], [3.918, 4.35, 17.875], [10.029, 1.076, 22.027], [9.178, 1.159, 17.845], [7.435, 9.83, 23.112], [10.09, 8.15, 19.825], [0.939, 9.83, 21.546], [2.151, 8.048, 19.264], [10.307, 4.626, 19.93], [2.194, 2.827, 23.127], [5.17, 10.103, 17.728], [10.026, 4.576, 22.03], [10.267, 6.335, 17.814], [7.435, 6.329, 23.114], [2.194, 9.829, 23.128], [8.911, 9.827, 21.73], [9.009, 8.258, 15.865], [5.089, 1.108, 19.916], [6.186, 2.828, 21.524], [1.055, 2.897, 19.318], [2.163, 4.875, 18.887], [10.407, 1.084, 19.701], [7.434, 2.826, 23.113], [3.342, 8.079, 23.544], [4.773, 4.581, 22.008], [6.379, 2.82, 19.536], [8.835, 4.811, 18.241], [0.939, 2.823, 21.545], [3.657, 2.83, 21.728], [9.089, 8.102, 17.942], [3.82, 1.04, 18.268], [7.441, 4.558, 19.602], [4.772, 8.082, 22.006], [4.774, 1.081, 22.007], [5.214, 2.65, 17.887], [0.898, 8.08, 23.504], [8.581, 4.576, 23.545], [2.555, 2.654, 17.891], [10.028, 8.079, 22.03], [4.412, 4.046, 15.96], [7.816, 1.621, 19.205], [7.703, 6.762, 18.344], [0.898, 1.08, 23.504], [8.584, 1.075, 23.546], [7.668, 4.168, 16.796], [8.912, 6.328, 21.735], [3.341, 4.58, 23.542], [7.817, 9.693, 18.041], [5.18, 3.988, 12.825], [6.92, 9.4, 10.393], [3.616, 7.645, 15.465], [6.577, 3.544, 14.042], [0.848, 9.328, 15.278], [5.287, 0.023, 13.71], [6.859, 7.656, 13.588], [2.442, 10.303, 17.238], [1.305, 9.408, 12.022], [9.22, 4.33, 14.351], [6.18, 9.829, 19.484], [5.313, 8.071, 19.908], [2.447, 0.877, 19.72], [2.518, 2.38, 14.769]]}, "run_times": ["melt and quench of 2 cells with the learned potential PET-MAD, 64 runs (158 atoms): 4,064 to 5,571 s each on 4 vCPUs (AMD EPYC).", "r²SCAN relaxation, 126 runs (158 atoms): 115 to 1,168 s each on 16 vCPUs (AMD EPYC, Intel Xeon).", "HSE06 single point, 4 runs (158 atoms): 514 to 966 s each on 16 vCPUs (AMD EPYC, Intel Xeon)."]}